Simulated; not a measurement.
{"formula": "PuOCl", "space_group": "R-3m", "property": "effective masses", "method": {"name": "r²SCAN+rVV10 without spin–orbit coupling or phonons, as the bare bands' conductivity masses, averaged over each edge's carriers at 300 K", "program": "The DFT code and BoltzTraP2 26.3.1"}, "notes": ["A carrier's mass is the harmonic mean over directions.", "The distance to the next band is the least at one k-point, among the states within 0.1 eV of the edge.", "The masses are averaged over magnetic domains.", "The moments are held in their order, which a real crystal may have lost at 300 K. Another order, even of nearly the same energy, can halve or double a heavy mass.", "Values are capped at 50 mₑ. A heavier mass is only rough, and the interpolation's noise can make it far too light.", "In reality an actinide's 5f bands are much changed by spin–orbit coupling and by correlation, which are left out, so the figures for any edge that is made of them are only a rough guide.", "Coordinates of k are in the reciprocal axes of the conventional cell.", "The remaining notes are on the crystal's structure and ground state.", "A partly filled 5f shell has several states in r²SCAN, and a calculation can end in one that is up to 0.1 eV per atom above the lowest, with another gap and another ranking of the magnetic orders.", "r²SCAN puts the filled 5f levels of plutonium too high and the empty ones too low, so the real gap may be much wider than r²SCAN's, as it was by 1.5 to 2 eV in our tests of three dioxides.", "With spin–orbit coupling a gap in r²SCAN+rVV10 is usually too narrow, so it needn't be nearer the real one than the gap without.", "r²SCAN+rVV10 can choose the wrong magnetic order, or give one to a crystal that really has none."], "caution": "Some of these results are doubtful; see the notes after them.", "values": {"electron_mass_mₑ": 9.8, "electron_masses_by_direction_mₑ": {"in the ab plane": 6.5, "along c": "over 50"}, "electron_density_of_states_mass_mₑ": 13, "effective_density_of_conduction_states_at_300_K_per_cm3": 1.2e+21, "conduction_bottom_at": "near k = (0.37, 0.26, 0.4)", "distance_to_the_next_conduction_band_of_its_spin_eV": 0.2, "hole_mass_mₑ": 21, "hole_masses_by_direction_mₑ": {"in the ab plane": 14, "along c": "over 50"}, "hole_density_of_states_mass_mₑ": 28, "effective_density_of_valence_states_at_300_K_per_cm3": 3.7e+21, "valence_top_at": "near k = (0.25, 0.24, 1.14)", "distance_to_the_next_valence_band_of_its_spin_eV": 0.0}, "structure": {"cell": {"a": 3.93, "c": 28.074}, "sites": [["Pu", "6c", 0, 0, 0.2195], ["O", "6c", 0, 0, 0.1363], ["Cl", "6c", 0, 0, 0.385]], "relaxed_in": "r²SCAN+rVV10", "starting_structure": "a calculated one from the Alexandria database"}, "ground_state": {"method": "r²SCAN+rVV10", "program": "dft", "energy_above_hull_meV_per_atom": 63, "magnetic_order": "antiferromagnetic"}, "notes_on_the_results": {"notes": ["Spin–orbit coupling, which is left out, takes much of r²SCAN+rVV10's gap, so the real masses may be far from these, and even several times lighter.", "Electrons, whose edge lies at a point near k = (0.37, 0.26, 0.4): 6.55 mₑ in the ab plane and 1400 along c, with a harmonic mean of 9.80. Their density-of-states mass, with all bands and valleys, is 13.3 mₑ. At the edge's own wavevector, the next band of its spin lies 0.41 eV higher. Among the states within 0.1 eV of the edge, that vertical distance falls to about 0.20 eV.", "The valence band comes within 0.02 eV of its top at a point near k = (0.37, 0.26, 0.4) too.", "Holes, whose edge lies at a point near k = (0.25, 0.24, 1.14): 14.1 mₑ in the ab plane and 940 along c, with a harmonic mean of 21.0. Their band comes within 0.02 eV of that edge at a point near k = (0.37, 0.26, 0.4), where the gap counts as direct. Their density-of-states mass, with all bands and valleys, is 28.1 mₑ. At the edge's own wavevector, the next band of its spin lies 0.21 eV lower. Among the states within 0.1 eV of the edge, that vertical distance falls to zero.", "HSE06 puts the conduction bottom near k = (0.25, 0.38, 1), so the electrons' masses may differ from these.", "HSE06 puts the valence top at zone-boundary point k = (0.5, 0, 0.5), so the holes' masses may differ from these.", "The gap of these bands, 0.71 eV, is well under HSE06's, 2.99, so their edges may be other states than the real ones, or have other shapes.", "The remaining notes are on the crystal's structure and ground state.", "The crystal lies 63 meV per atom above another structure of this formula, a measured one (COD 9009179) in space group P4/nmm.", "The ground state's moments on plutonium are the spins alone, without the orbital moments that spin–orbit coupling brings. The real moments on plutonium, and their order, may be quite different, or they may vanish.", "A distortion to a lower symmetry strains the crystal by up to 0.3% and shifts atoms by up to 0.02 Å, which is averaged out in the structure that is given."], "on_the_method": {"known_error": "We have no test on magnets or on bands as narrow as its electrons' and holes', whose masses depend strongly on the functional, and whose real carriers often hop as small polarons."}}, "run_times": {"this_property": ["r²SCAN+rVV10 single point with band energies, 5 runs (6 atoms, 288 k-points, spin-polarised): from 1.8 min to 3.4 min (both of those: bands at 320 k-points) on 16 vCPUs (Intel Xeon), summing to 15 min.", "BoltzTraP2, band interpolation and Boltzmann transport (6 atoms, 10 bands, 403 irreducible k-points): 9 s on 4 vCPUs (AMD EPYC).", "Together these used 4.0 vCPU-hours."]}}